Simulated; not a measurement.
{"formula": "CsCdAuS2", "space_group": "Cmme", "property": "the gap and the moments in a hybrid functional", "method": {"name": "a hybrid functional, starting from the crystal as relaxed in r²SCAN+rVV10", "program": "dft", "settings": {"hybrid": "r2SCANh"}, "run_in": "r²SCANh", "as_run": ["The DFT code calculated the crystal as relaxed in r²SCAN+rVV10, with no atom moved, in r²SCANh, which has 10% exact exchange at every range, with the rest of exchange and correlation from r²SCAN."], "in_general": "Bands and any moments are made self-consistent in the hybrid from the ground state's magnetic order, with atoms held and without spin–orbit coupling. The less a crystal screens, the more exact exchange it needs. In our tests against 125 nonmagnetic solids' measured gaps, HSE06 was mostly nearer where PBE0 gave under 5 eV, which averaged 0.5 too wide. PBE0 was nearer above. Beyond 6.5 eV both fell short. The DFT code gives the levels and the moments, and our own scripts find the band edges among them."}, "notes": ["The DFT code calculated the crystal as relaxed in r²SCAN+rVV10, with no atom moved, in r²SCANh, which has 10% exact exchange at every range, with the rest of exchange and correlation from r²SCAN."], "values": {"band_gap_by_r²SCANh_in_eV": 3.16}, "structure": {"cell": {"a": 6.532, "b": 13.949, "c": 6.056}, "sites": [["Cs", "4g", 0, 0.25, 0.2713], ["Cd", "4a", 0.25, 0, 0], ["Au", "4d", 0, 0, 0.5], ["S", "8m", 0, 0.1103, 0.7869]], "relaxed_in": "r²SCAN+rVV10", "starting_structure": "a measured one from the Crystallography Open Database"}, "notes_on_the_results": {"notes": ["Band gap (r²SCANh): 3.16 eV, indirect, from the zone-boundary point k = (0, 0, 0.5) to a point near k = (0, 0, 0.11). The least direct gap is 3.38 eV, at a point near k = (0, 0, 0.13). r²SCAN+rVV10's own gap is 2.53 eV, and its least direct gap is 2.74 eV. Here k is in the reciprocal axes of the conventional cell."]}, "run_times": {"this_calculation": ["r²SCANh single point with band energies (10 atoms, 36 k-points, bands at 5 k-points): 31 s on 16 vCPUs (AMD EPYC)."]}}